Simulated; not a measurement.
{"formula": "La2Ir3AuSb4", "space_group": "P-4m2", "property": "plasma frequency and Fermi velocity", "method": {"name": "r²SCAN", "program": "The DFT code and BoltzTraP2 26.3.1", "known_error": "In our tests on 28 metals, its plasma frequencies missed the measured ones by 13% in the median and were mostly too high, most of all in the magnets Fe and FeSn, at 1.7 and 2.6 times the measured."}, "notes": ["BoltzTraP2 interpolated the bands from 105 irreducible k-points. The sums over the Fermi surface are at 300 K, without spin–orbit coupling. The plasma frequency is Drude's, unscreened. All electrons are taken to have one mean free path λ, which isn't calculated. Correlations that make electrons heavier are left out."], "values": {"plasma_frequency_eV": 3.77, "rms_fermi_velocity_1e5_m_per_s": 5.41, "resistivity_times_mean_free_path_1e-16_ohm_m2": 19.9, "lowest_plasma_frequency_eV": 2.12, "highest_plasma_frequency_eV": 4.37, "resistivity_times_mean_free_path_along_best_axis_1e-16_ohm_m2": 15.0, "resistivity_times_mean_free_path_along_worst_axis_1e-16_ohm_m2": 56.8}, "structure": {"cell": {"a": 4.659, "c": 10.386}, "sites": [["La", "2g", 0, 0.5, 0.2478], ["Ir", "1a", 0, 0, 0], ["Ir", "2g", 0, 0.5, 0.6153], ["Au", "1b", 0.5, 0.5, 0], ["Sb", "1c", 0.5, 0.5, 0.5], ["Sb", "1d", 0, 0, 0.5], ["Sb", "2g", 0, 0.5, 0.8643]], "relaxed_in": "r²SCAN", "starting_structure": "a calculated one from the Alexandria database"}, "ground_state": {"method": "r²SCAN", "program": "dft", "energy_above_hull_meV_per_atom": 60, "magnetic_order": "none"}, "notes_on_the_results": {"notes": ["The plasma frequency is 4.37 eV in the ab plane and 2.12 along c, with a root mean square of 3.77. On their own k-mesh, these sums have 0.42 states per eV and atom at the Fermi level.", "The resistivity times λ is 15.0 × 10⁻¹⁶ Ω m² in the ab plane and 56.8 along c, with a harmonic mean of 19.9."]}, "run_times": {"this_property": ["r²SCAN single point with band energies (10 atoms, 196 k-points, bands at 40 k-points): 25 s on 4 vCPUs (AMD EPYC).", "r²SCAN single point with band energies, 2 runs (10 atoms, 196 k-points): 14 s (bands at 105 k-points) and 41 s (bands at 320 k-points) on 16 vCPUs (AMD EPYC).", "BoltzTraP2, band interpolation and Boltzmann transport, 2 runs (10 atoms, 5 bands): 3 s (40 irreducible k-points) and 3 s (105 irreducible k-points) on 4 vCPUs (AMD EPYC).", "Together these used 17 vCPU-minutes."]}}